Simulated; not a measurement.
{"formula": "Zr3Rh7Si4", "space_group": "C2/m", "property": "plasma frequency and Fermi velocity", "method": {"name": "r²SCAN", "program": "The DFT code and BoltzTraP2 26.3.1", "known_error": "In our tests on 28 metals, its plasma frequencies missed the measured ones by 13% in the median and were mostly too high, most of all in the magnets Fe and FeSn, at 1.7 and 2.6 times the measured."}, "notes": ["BoltzTraP2 interpolated the bands from 2017 irreducible k-points. The sums over the Fermi surface are at 300 K, without spin–orbit coupling. The plasma frequency is Drude's, unscreened. All electrons are taken to have one mean free path λ, which isn't calculated. Correlations that make electrons heavier are left out."], "values": {"plasma_frequency_eV": 2.59, "rms_fermi_velocity_1e5_m_per_s": 2.87, "resistivity_times_mean_free_path_1e-16_ohm_m2": 23.8, "lowest_plasma_frequency_eV": 2.22, "highest_plasma_frequency_eV": 2.9, "resistivity_times_mean_free_path_along_best_axis_1e-16_ohm_m2": 19.3, "resistivity_times_mean_free_path_along_worst_axis_1e-16_ohm_m2": 29.4}, "structure": {"cell": {"a": 14.673, "b": 3.893, "c": 8.95, "beta": 124.12}, "sites": [["Zr", "2a", 0, 0, 0], ["Zr", "4i", 0.3288, 0, 0.335], ["Rh", "2c", 0, 0, 0.5], ["Rh", "4i", 0.1652, 0, 0.4273], ["Rh", "4i", 0.3045, 0, 0.9583], ["Rh", "4i", 0.4937, 0, 0.7211], ["Si", "4i", 0.1118, 0, 0.8352], ["Si", "4i", 0.3345, 0, 0.7282]], "relaxed_in": "r²SCAN", "starting_structure": "a calculated one from the Alexandria database"}, "ground_state": {"method": "r²SCAN", "program": "dft", "energy_above_hull_meV_per_atom": 0, "magnetic_order": "none"}, "notes_on_the_results": {"notes": ["The plasma frequency is 2.90 eV at 9° from [10−1], 2.59 along b and 2.22 at 23° from [101], with a root mean square of 2.59. On their own k-mesh, these sums have 0.47 states per eV and atom at the Fermi level.", "The resistivity times λ is 19.3 × 10⁻¹⁶ Ω m² at 8° from [10−1], 24.7 along b and 29.4 at 24° from [101], with a harmonic mean of 23.8."]}, "run_times": {"this_property": ["r²SCAN single point with band energies, 8 runs (14 atoms, 240 k-points): from 17 s (bands at 111 k-points) to 49 s (bands at 1,009 k-points) on 16 vCPUs (AMD EPYC), summing to 4.1 min.", "BoltzTraP2, band interpolation and Boltzmann transport, 4 runs (14 atoms, 7 bands): from 3 s (111 irreducible k-points) to 19 s (2,017 irreducible k-points) on 4 vCPUs (AMD EPYC), summing to 30 s.", "Together these used 67 vCPU-minutes."]}}